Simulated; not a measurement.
{"material": "amorphous Ba₀.₆Al₀.₄O₁.₂ on GaN", "family": "amorphous insulators on GaN and silicon carbide", "design": {"channel": "GaN", "host": "Ba", "guest": "Al", "share": 0.4, "nitrogen": 0}, "what": "band alignment of amorphous Ba₀.₆Al₀.₄O₁.₂ on GaN(0001)", "method": "The line-up is the mean of 10 stacks in r²SCAN, and the insulator's edges are the median of 6 vibrating cells in dielectric-dependent PBE0. All were quenched with the learned potential PET-MAD. The channel's edges are HSE06's, with spin–orbit coupling. The code is our DFT code, but for the channel's lattice and spin–orbit shift and the permittivity, which are VASP's. The interfaces are abrupt, with no interlayer. A stack has a gap if r²SCAN gives it over 0.3 eV at its one k-point. The others are averaged in, and the barriers are unsound if they are the majority. VASP is version 6.6.1, in our patched build r9 for the channel, and our patched build r10 for the permittivity. Stacks and cells of the glass are tested by their structures, with limits of our own, and those that fail are left out of the means. A stack fails if no chain of bonds leads through its insulator, if it holds a molecule of N₂, or if it partly crystallised. A cell of the glass fails for either of the last two reasons, and also counts as partly crystallised if neighbouring cations' bond-order vectors q₆ overlap by over 0.5 on average. One with a bond between two anions is also run in r²SCAN on 2×2×2 k-points, and fails unless it has a gap of at least 0.5 eV there. Any that fail several tests are counted under only one. The method's own check against measurements was made without these tests. PET-MAD gives forces in two ways, as the gradient of its energy and by a quicker direct prediction, which needn't agree with it. The glass alone was quenched with the gradient. The stacks, and the glasses in the method's own check against measurements, were quenched with the direct forces. On average, the middles of the stacks' films are 90% as dense as the glass. The optical permittivity is from r²SCAN in VASP.", "check_against_measurements": {"summary": "Barriers for holes were compared with 18 photoemission values from three groups, mostly of simple oxides on GaN. A change of insulator within one group's values was 0.63 eV off, against 1.03 eV for predicting no change, but among the metal oxides alone it was hardly better than predicting no change. Barriers for electrons failed the same check (1.6 eV off, no better than no change), and oxynitrides, the interface's own dipole and the other properties are unchecked.", "properties": {"barrier for holes": {"bar": "missed, with an error in a change of 0.63 eV, where 0.5 was allowed and predicting no change gives 1.03", "least_change_taken_as_resolved": "0.65 eV"}}, "failed": {"barrier for electrons": "an error in a change of 1.63 eV, against a bar of 0.50 and 1.60 for predicting no change"}}, "known_limit": "Against 12 measured cases on GaN and SiC, ten of this method's conduction edges were within about 0.8 eV, as often high as low. MgO's was about 3 eV too low, and that of an oxide of Al and Ti 1.5 eV too high. So a change in the barrier for electrons between insulators was no better than predicting none.", "caveats": ["By our own rule, a cell is partly crystallised if its cations' strongest Bragg peak is over half a perfect crystal's. Glassy ones have 0.15 to 0.4 of it, and some lie between.", "The hybrid's gaps of these glasses can miss those of real films by about 2 eV either way. Silica's is 9.9 eV against a measured 8.9 (Afanas'ev and Stesmans, 2000), and MgO's barriers on GaN are 2.3 eV for holes and 0.1 for electrons, against a measured 1.2 and 2.8 (Supardan and colleagues, 2019)."], "percent_of_stacks_with_a_gap": 100.0, "channel_gap_ev": 3.154, "values": {"electron_barrier_ev": 1.951, "hole_barrier_ev": 0.209, "insulator_gap_ev": 5.314, "density_g_cm3": 4.589, "optical_permittivity": 3.132}, "standard_errors_of_sampling": {"electron_barrier_ev": 0.227, "hole_barrier_ev": 0.233, "insulator_gap_ev": 0.176, "density_g_cm3": 0.02, "optical_permittivity": 0.014}, "tests_of_the_structures": {"stacks": {"calculated": 10, "passed": 10}, "cells_of_the_glass": {"calculated": 6, "passed": 6}}, "definitions": "The barrier for holes is the channel's valence edge less the insulator's, and that for electrons is the insulator's conduction edge less the channel's. By our own rule, the glass's valence edge passes over one filled level for every 20 anions, which in oxides usually puts it 0.2 to 0.7 eV under the highest, and with nitrogen can put it further. Its conduction edge passes over up to as many empty levels that are spread over fewer than ten atoms.", "run_times": ["r²SCAN and HSE06 on the channel's crystal in our DFT code (4 atoms): 11 s on 16 vCPUs (Intel Xeon).", "melt and quench of the insulator on the channel with PET-MAD, 10 runs (287 atoms): 1,217 to 4,203 s each on 16 vCPUs (AMD EPYC).", "r²SCAN relaxation of the stack in our DFT code, 10 runs (377 atoms): 624 to 1,492 s each on 16 vCPUs (AMD EPYC, Intel Xeon).", "melt, quench and vibrations of the glass with PET-MAD, on its energy's gradient, 6 runs (99 atoms): 3,302 to 3,413 s each on 4 vCPUs (AMD EPYC).", "r²SCAN relaxation of the glass in our DFT code, 6 runs (99 atoms): 122 to 548 s each on 16 vCPUs (AMD EPYC).", "levels of the glass in our DFT code, once with HSE06 and twice with dielectric-dependent PBE0, 6 runs (99 atoms): 200 to 406 s each on 16 vCPUs (AMD EPYC)."]}